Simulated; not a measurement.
{"series": "Ti–H pairs in conductors", "what_changes": "the host", "about": "These values are gathered from the members' own records, and the series may have further members that aren't given here. A pair of members is compared in the methods that have both. The methods disagree on it if two put it in opposite orders, each by more than any stated margin, and it's otherwise too close to tell if one is within that margin. Signs are counted likewise. A percentage is null where the mean size is within the margin. Agreement between methods doesn't show that they're right.", "quantities": [{"quantity": "the greatest binding energy among the forms calculated, positive where the two attract, in eV", "methods_and_checks": [{"for": ["Al, with Ti (in place of Al) and H (between the sites)"], "about": "Plane-wave PAW DFT in VASP 6.6.1, at 0 K and with no zero-point energy, in one periodic supercell of the ideal crystal. The learned potential PET-MAD proposed starts, and r²SCAN relaxed them. PBEsol and RPBE are single points on those structures, scaled to each one's own volume, and might themselves prefer others. r²SCAN is corrected to a denser k-mesh, on which the other two ran self-consistently. All three share r²SCAN's correction for elastic images. Against five measured pairs of substitutional metals in Cu and Ag, r²SCAN's mean error is 0.03 eV (29%), and it missed our mark on their differences, so close members may be out of order. It binds six measured pairs with interstitial guests in Nb and Ta 8 to 80% too weakly, which met our mark for two interstitials, and missed it for an interstitial with a substitutional guest. Compounds haven't been checked. In three tests in Al and Cu, a larger cell moved r²SCAN's values by 0.001 to 0.08 eV (2 to 60%)."}, {"for": ["Cu, with Ti (in place of Cu) and H (between the sites)", "CuAl₂, with Ti (in place of Al) and H (between the sites)", "Ir, with Ti (in place of Ir) and H (between the sites)", "Mo, with Ti (in place of Mo) and H (between the sites)", "Rh, with Ti (in place of Rh) and H (between the sites)", "Ru, with Ti (in place of Ru) and H (between the sites)", "RuAl, with Ti (in place of Al) and H (between the sites)"], "about": "Plane-wave PAW DFT in VASP 6.6.1, at 0 K and with no zero-point energy, in one periodic supercell of the ideal crystal. The learned potential PET-MAD proposed starts, and r²SCAN relaxed them. PBEsol and RPBE are single points on those structures, scaled to each one's own volume, and might themselves prefer others. All three share r²SCAN's corrections for a denser k-mesh and for elastic images. Against five measured pairs of substitutional metals in Cu and Ag, r²SCAN's mean error is 0.03 eV (29%), and it missed our mark on their differences, so close members may be out of order. It binds six measured pairs with interstitial guests in Nb and Ta 8 to 80% too weakly, which met our mark for two interstitials, and missed it for an interstitial with a substitutional guest. Compounds haven't been checked. In three tests in Al and Cu, a larger cell moved r²SCAN's values by 0.001 to 0.08 eV (2 to 60%)."}], "members": [{"member": "Al, with Ti (in place of Al) and H (between the sites)", "note": "r²SCAN's are 1.79 Å apart. Its own record lists doubts.", "r²SCAN": 0.328, "PBEsol": 0.359, "RPBE": 0.29}, {"member": "Cu, with Ti (in place of Cu) and H (between the sites)", "note": "r²SCAN's are 1.96 Å apart.", "r²SCAN": 0.111, "PBEsol": 0.092, "RPBE": 0.137}, {"member": "CuAl₂, with Ti (in place of Al) and H (between the sites)", "note": "r²SCAN's are 1.87 Å apart. Its own record lists doubts.", "r²SCAN": 0.172, "PBEsol": 0.239, "RPBE": 0.124}, {"member": "Ir, with Ti (in place of Ir) and H (between the sites)", "note": "r²SCAN's are 2.04 Å apart.", "r²SCAN": 0.164, "PBEsol": 0.163, "RPBE": 0.147}, {"member": "Mo, with Ti (in place of Mo) and H (between the sites)", "note": "r²SCAN's are 1.83 Å apart.", "r²SCAN": 0.245, "PBEsol": 0.224, "RPBE": 0.212}, {"member": "Rh, with Ti (in place of Rh) and H (between the sites)", "note": "r²SCAN's are 3.31 Å apart.", "r²SCAN": 0.043, "PBEsol": 0.045, "RPBE": 0.042}, {"member": "Ru, with Ti (in place of Ru) and H (between the sites)", "note": "r²SCAN's are 1.98 Å apart.", "r²SCAN": 0.171, "PBEsol": 0.167, "RPBE": 0.152}, {"member": "RuAl, with Ti (in place of Al) and H (between the sites)", "note": "r²SCAN's are 1.90 Å apart.", "r²SCAN": 0.149, "PBEsol": 0.145, "RPBE": 0.143}], "agreement": {"margin": 0.02, "all methods": {"on_each_member's_sign": {"agree": 8, "disagree": 0}, "on_each_pair's_order": {"agree": 17, "disagree": 2, "too_close_to_tell": 9}}, "PBEsol against r²SCAN": {"on_each_member's_sign": {"agree": 8, "disagree": 0}, "on_each_pair's_order": {"agree": 23, "disagree": 0, "too_close_to_tell": 5}, "mean_difference": 0.00637, "mean_absolute_difference_as_percent_of_the_mean_size": 10.8, "mean_absolute_difference_in_changes_between_members_as_percent_of_their_mean_size": 32.4}, "RPBE against r²SCAN": {"on_each_member's_sign": {"agree": 8, "disagree": 0}, "on_each_pair's_order": {"agree": 18, "disagree": 0, "too_close_to_tell": 10}, "mean_difference": -0.017, "mean_absolute_difference_as_percent_of_the_mean_size": 13.6, "mean_absolute_difference_in_changes_between_members_as_percent_of_their_mean_size": 28.7}}}, {"quantity": "the binding energy of the closest form calculated (r²SCAN's lowest of any within 0.15 Å of the least distance), positive where the two attract, in eV", "methods_and_checks": [{"for": ["Al, with Ti (in place of Al) and H (between the sites)"], "about": "Plane-wave PAW DFT in VASP 6.6.1, at 0 K and with no zero-point energy, in one periodic supercell of the ideal crystal. The learned potential PET-MAD proposed starts, and r²SCAN relaxed them. PBEsol and RPBE are single points on those structures, scaled to each one's own volume, and might themselves prefer others. r²SCAN is corrected to a denser k-mesh, on which the other two ran self-consistently. All three share r²SCAN's correction for elastic images. Against five measured pairs of substitutional metals in Cu and Ag, r²SCAN's mean error is 0.03 eV (29%), and it missed our mark on their differences, so close members may be out of order. It binds six measured pairs with interstitial guests in Nb and Ta 8 to 80% too weakly, which met our mark for two interstitials, and missed it for an interstitial with a substitutional guest. Compounds haven't been checked. In three tests in Al and Cu, a larger cell moved r²SCAN's values by 0.001 to 0.08 eV (2 to 60%)."}, {"for": ["Cu, with Ti (in place of Cu) and H (between the sites)", "CuAl₂, with Ti (in place of Al) and H (between the sites)", "Ir, with Ti (in place of Ir) and H (between the sites)", "Mo, with Ti (in place of Mo) and H (between the sites)", "Rh, with Ti (in place of Rh) and H (between the sites)", "Ru, with Ti (in place of Ru) and H (between the sites)", "RuAl, with Ti (in place of Al) and H (between the sites)"], "about": "Plane-wave PAW DFT in VASP 6.6.1, at 0 K and with no zero-point energy, in one periodic supercell of the ideal crystal. The learned potential PET-MAD proposed starts, and r²SCAN relaxed them. PBEsol and RPBE are single points on those structures, scaled to each one's own volume, and might themselves prefer others. All three share r²SCAN's corrections for a denser k-mesh and for elastic images. Against five measured pairs of substitutional metals in Cu and Ag, r²SCAN's mean error is 0.03 eV (29%), and it missed our mark on their differences, so close members may be out of order. It binds six measured pairs with interstitial guests in Nb and Ta 8 to 80% too weakly, which met our mark for two interstitials, and missed it for an interstitial with a substitutional guest. Compounds haven't been checked. In three tests in Al and Cu, a larger cell moved r²SCAN's values by 0.001 to 0.08 eV (2 to 60%)."}], "members": [{"member": "Al, with Ti (in place of Al) and H (between the sites)", "note": "r²SCAN's are 1.79 Å apart. Its own record lists doubts.", "r²SCAN": 0.328, "PBEsol": 0.359, "RPBE": 0.29}, {"member": "Cu, with Ti (in place of Cu) and H (between the sites)", "note": "r²SCAN's are 1.96 Å apart.", "r²SCAN": 0.111, "PBEsol": 0.092, "RPBE": 0.137}, {"member": "CuAl₂, with Ti (in place of Al) and H (between the sites)", "note": "r²SCAN's are 1.87 Å apart. Its own record lists doubts.", "r²SCAN": 0.172, "PBEsol": 0.146, "RPBE": 0.111}, {"member": "Ir, with Ti (in place of Ir) and H (between the sites)", "note": "r²SCAN's are 1.85 Å apart.", "r²SCAN": 0.059, "PBEsol": -0.071, "RPBE": 0.01}, {"member": "Mo, with Ti (in place of Mo) and H (between the sites)", "note": "r²SCAN's are 1.83 Å apart.", "r²SCAN": 0.245, "PBEsol": 0.224, "RPBE": 0.212}, {"member": "Rh, with Ti (in place of Rh) and H (between the sites)", "note": "r²SCAN's are 1.90 Å apart.", "r²SCAN": -0.204, "PBEsol": -0.314, "RPBE": -0.22}, {"member": "Ru, with Ti (in place of Ru) and H (between the sites)", "note": "r²SCAN's are 1.98 Å apart.", "r²SCAN": 0.171, "PBEsol": 0.167, "RPBE": 0.152}, {"member": "RuAl, with Ti (in place of Al) and H (between the sites)", "note": "r²SCAN's are 1.90 Å apart.", "r²SCAN": 0.149, "PBEsol": 0.145, "RPBE": 0.143}], "agreement": {"margin": 0.02, "all methods": {"on_each_member's_sign": {"agree": 7, "disagree": 1}, "on_each_pair's_order": {"agree": 22, "disagree": 2, "too_close_to_tell": 4}}, "PBEsol against r²SCAN": {"on_each_member's_sign": {"agree": 7, "disagree": 1}, "on_each_pair's_order": {"agree": 26, "disagree": 0, "too_close_to_tell": 2}, "mean_difference": -0.0354, "mean_absolute_difference_as_percent_of_the_mean_size": 24.0, "mean_absolute_difference_in_changes_between_members_as_percent_of_their_mean_size": 35.5}, "RPBE against r²SCAN": {"on_each_member's_sign": {"agree": 7, "disagree": 0, "too_close_to_tell": 1}, "on_each_pair's_order": {"agree": 22, "disagree": 2, "too_close_to_tell": 4}, "mean_difference": -0.0245, "mean_absolute_difference_as_percent_of_the_mean_size": 17.2, "mean_absolute_difference_in_changes_between_members_as_percent_of_their_mean_size": 18.6}}}]}